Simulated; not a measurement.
{"formula": "Sr2In7Si", "space_group": "P-4m2", "property": "optical response and colour of a metal", "method": {"name": "r²SCAN", "program": "dft", "known_error": "In our tests on 21 metals, its reflectance near 633 nm missed the measured one by 4 percentage points in the median, but by 19 to 28 in copper, TiN and AuAl₂, and in an earlier test by 38 in VN."}, "notes": ["The spectrum is that of independent particles, without local fields or spin–orbit coupling. The free electrons' damping isn't calculated, but taken as 0.1 eV. The transitions between bands are smeared by 0.1 eV, and their lifetimes, which would smooth peaks and dips, are left out.", "A reflectance is a flat surface's at normal incidence, and the colour is that of its mirror reflection in daylight. They and ε are means over polarisations. The film is free-standing and has that mean ε, and the sunlight is AM1.5G. The sphere is far smaller than the wavelength, and a value for a range is a mean over photon energy. The dip is the lowest clear local minimum from 390 to 750 nm, and its place is only rough.", "The lowest plasmon is taken as the first energy at which ε₁ rises through zero with an ε₂ under 2, or under 5 if that zero is sharp. The strongest peak of energy loss can lie far higher. Over 8 eV ε₁ often grazes zero, so the plasmon can be many eV wide, and another zero could have counted. Its energy hasn't been tested against measurement."], "structure": {"cell": {"a": 4.932, "c": 11.654}, "sites": [["Sr", "2g", 0, 0.5, 0.2642], ["In", "1a", 0, 0, 0], ["In", "1b", 0.5, 0.5, 0], ["In", "1c", 0.5, 0.5, 0.5], ["In", "2g", 0, 0.5, 0.622], ["In", "2g", 0, 0.5, 0.8613], ["Si", "1d", 0, 0, 0.5]], "relaxed_in": "r²SCAN", "starting_structure": "a guess, made by putting other elements into a known structure and scaling its cell"}, "values": {"unscreened_plasma_energy_of_free_electrons_eV": 4.25, "least_unscreened_plasma_energy_over_polarisations_eV": 1.47, "polarisation_of_plasmon_and_onset": "across c", "lowest_plasmon_eV": 11.1, "interband_onset_eV": null, "reflectance_percent": {"450 nm": 67, "550 nm": 57, "633 nm": 57, "650 nm": 58}, "permittivity_at_633_nm": {"ε1": -0.22, "ε2": 23}, "dip_in_reflectance": {"wavelength_nm": 600, "reflectance_percent": 56}, "interband_ε2": {"0.5 eV": 39, "0.75 eV": 36, "1 eV": 31, "1.25 eV": 20, "1.5 eV": 27, "2 eV": 23, "3 eV": 16, "5 eV": 3.5}, "plasmonic_quality_−ε1/ε2_at_633_nm": 0.01, "colour_CIELAB": {"L*": 81, "a*": 1, "b*": -7, "C*": 7}, "sunlight_absorbed_by_an_opaque_piece_percent": 36, "daylight_through_a_10_nm_film_percent": 17, "width_of_hyperbolic_range_eV": 0.0, "absorption_of_a_small_sphere_in_water_um2_per_um3": {"400 to 700 nm": 11, "700 to 1350 nm": 4.3}, "mean_interband_ε2_from_800_to_2500_nm": 30}, "ground_state": {"method": "r²SCAN", "program": "dft", "energy_above_hull_meV_per_atom": 91, "magnetic_order": "none"}, "notes_on_the_results": {"notes": ["The free electrons' plasma energy is 4.25 eV (5.1 across c and 1.5 along c). The plasmon is given for light polarised across c, where the crystal conducts best. With the transitions between bands, the lowest plasmon lies at 11.10 eV, where that polarisation's ε₁ rises through zero and ε₂, with the free electrons' part, is 0.18.", "Up to 8 eV, the mean ε₂ of the transitions between bands has a local peak of 27 at 1.6 eV. For light polarised across c, the ε₂ of the transitions between bands is already over 1 at 0.3 eV, the lowest energy that is looked at, so no onset is given. A clear window, in which it stays under 1 just above the plasmon, is looked for only where the plasmon lies under 5 eV.", "At 633 nm, by axis, ε is −3.3 + 20i across c and 5.9 + 31i along c.", "The absorption of a small sphere of it in water has no strong, clear peak between 0.5 and 5 eV, but rises to 122 μm² per μm³ by 5 eV. The sphere's plasmon needs ε₁ near −3.5 and a small ε₂.", "From 0.3 eV, the lowest energy that is looked at, to 2.45 eV, ε₁ is negative for one polarisation and positive for another. But to count as hyperbolic it has to be larger in size than ε₂ in both, and no such range is 0.05 eV wide. Within that stretch it comes nearest at 1.16 eV, where ε is −26 + 27i across c and 26 + 13i along c."]}, "run_times": {"this_property": ["r²SCAN single point with independent-particle optics (10 atoms, 256 k-points, 128-point k-mesh for the optics, 147 bands, k·p interpolation between the k-points): 2.4 min on 4 vCPUs (Intel Xeon)."]}}